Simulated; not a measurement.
{"property": "capture of carriers at a defect's level", "host": "β-Ga₂O₃", "formula": "Ga2O3", "space_group": "C2/m", "defect": "a vacancy of Ga next to an interstitial H", "symbol": "v_Ga–H_i", "level": "(+2/+1)", "lies_on": "site 1 of Ga's 2 kinds (4 O at a mean 1.84 Å in the crystal)", "series": ["Capture at the levels of v_Ga–H_i in β-Ga₂O₃", "Capture at the (+2/+1) level of v_Ga in β-Ga₂O₃, alone and with a neighbouring defect", "Capture at the (+2/+1) level of H_i in β-Ga₂O₃, alone and with a neighbouring defect"], "method": "Every value is calculated by DFT, and not measured, in our plane-wave PAW DFT code. Each is under its method's name: the screened hybrid HSE06; DD-r²SCAN, which is r²SCAN with a share of 1/ε∞ = 0.265 of unscreened exact exchange; the middle-range hybrid HISS; or plain r²SCAN, whose gap is too narrow. The cell has 170 sites, on r²SCAN's lattice, with one mean-value k-point and smooth cutoffs centred on 510 eV (HSE06 and HISS) and 540 eV (DD-r²SCAN and r²SCAN). Each charge's start came from a search of many sites, shapes and spins in r²SCAN and HSE06, on an earlier build. HSE06 relaxed those starts. To find two states that a downhill path joins, one charge's structure is then given the other charge and relaxed. Each method relaxed both states at those spins, and followed each along the line through the minima, with closed shells kept unpolarised. Lower electronic states were searched for at both minima's structures, and not at the other points. The points take a looser SCF tolerance than the default, which moved a test's energy by under 0.2 meV. Where the carrier leaves its orbital on the defect, the difference of the two curves is extended as a straight line. Levels have Kumagai and Oba's correction (Phys. Rev. B 89, 195205), and count from that method's own band edges. The ions beyond the cell are added, as a second vibration that a point charge displaces, to the relaxation energies, Huang–Rhys factors, light, barriers and cross-sections. Cross-sections follow Alkauskas, Yan and Van de Walle (Phys. Rev. B 90, 075202), on each method's anharmonic curves. All take HSE06's electron–phonon coupling with the bands within 26 meV of the edge, uncorrected for the cell's charge, and a point charge's Sommerfeld factor at HSE06's harmonic mean mass. That analysis is by our own code. There is no spin–orbit coupling, dispersion term, vibrational entropy or narrowing of the gap by vibrations.", "lab_check": {"result": "This kind missed most of the marks that were set before it was compared with measurements. Only its levels passed. The figures are HSE06's, mostly for Si, Ge and GaN, and no gate oxide or silicon nitride was checked.", "levels": "Passed in HSE06 and DD-r²SCAN, and missed in the other two. 55 of 57 were found, and missed by 0.13 eV on average (10% of the gap), and by up to 0.67. DD-r²SCAN's missed by 0.13, HISS's by 0.18 and r²SCAN's by 0.28. Differences within a host missed by 0.14 eV, which is 90% of their mean size, though those over 0.2 eV had the right sign in 93% of pairs. The only three in oxides (Ga₂O₃ and ZnO) were all about 0.4 eV too shallow (34 to 71% of their depth). HSE06's gaps of GaN and AlN are 8% too narrow, and the other hybrids' 5 to 16% too wide. Oxides' gaps may be further off.", "relaxation_energies": "Missed. 20 were too large by 0.17 eV on average (53% of the measured mean), as an offset and not a factor, and the other hybrids' were larger still. In GaN about 0.07 eV of that comes from how the measured ones are defined. Changes within a host were good to 28%, and those over 0.1 eV had the right sign in 96% of pairs. Ten phonon energies were 37% too low, largely as they leave out the ions beyond the cell.", "light": "Missed. All 16 energies were too low, by 0.45 eV on average (17%; DD-r²SCAN's missed by 12% and HISS's by 11%) and by up to 1.3 in ZnO, though changes over 0.2 eV within a host all had the right sign. Ten widths in GaN were within 11% on average, but their order was unreliable.", "cross_sections": "Missed badly. 30 of 44 got a value. The 16 that release under three times their relaxation energy were off by a median factor of 10, and by up to 10⁵. The other 14 were off by a median factor of about 6,000, and by up to 10¹⁰ or more, nearly all too low, as were all 7 at attractive centres.", "barriers": "Missed. The cross-sections' own had a value for only 11, which missed by 0.02 eV on average, or as much as their size. Of the 16 classical barriers on the curves, 8 were under 0.1 eV, and the rest were 0.12 to 2.3 eV. So a high barrier or a small cross-section here doesn't show that the real capture is slow."}, "known_error": "A random sample, of 69 levels of 25 defects, was repeated in HSE06 in a cell about twice as large, at one k-point. In gaps over 2 eV the levels moved by 0.3% of the gap on average, the relaxation energies by 1.5% of their mean and the barriers by 5% of theirs. In narrower gaps those were 1.3%, 7% and 27%, the last mostly in a few cases. Cross-sections typically moved under twofold, but at worst by over 10⁵ (in Ge). By the later, fuller set of those repeats, about one in nine distances between the minima, and one in seven Huang–Rhys factors, moved by 10% or more. Searching 26 crossings in all coordinates changed their barriers by about 20% of their mean, and lowered 5 by over 0.1 eV. In a small cell, VASP's HSE06 repeated 172 sums of the two relaxation energies to 0.3% of their mean in the wider gaps, and to 0.5% in the narrower. In one more it ended in another electronic state, and was 55% higher. A barrier that rests on an extended curve is rough. Searching 61 defects again, with three times the random moves, found a lower state at 7 of their 183 stable charges (4%).", "definitions": "Q is the mass-weighted distance along the straight line from the higher charge's minimum (x = 0) to the lower's (x = 1). A charge's relaxation energy is its energy at the other's structure above its own minimum. Its phonon energy is from the cell's curvature along Q about that minimum, and its Huang–Rhys factor counts the phonons in its relaxation. A barrier on the curves is the least classical energy at which the two states meet, with the carrier at its band's edge. Tunnelling or a crossing off the line can make a real activation energy far lower, and a repulsive centre's field adds to it. Marcus's is (released − λ)²/4λ, for the mean relaxation energy λ, where the two are within twofold. A capture is inverted if it releases more than the final charge's relaxation energy. Light's energies are vertical ones, between the level and that band's edge. They're given where they lie in the gap and both charges keep the carrier on the defect, and don't show that it glows. A width is at half height, for a Gaussian. It takes one vibration along the line for all those in the cell, and so is narrower than they would give wherever soft and stiff ones both take part. A cross-section is for direct capture by many phonons alone, into one final structure, and is the coefficient over √(3kT/m), with the density-of-states mass. It leaves out capture through excited or hydrogen-like states, other vibrations, Auger capture and light, so a real one can be far larger. The carrier is taken to be in its band, though many oxides trap holes by themselves. A host's atom between the sites, with an empty site beside it, has sometimes just swung aside by about 1 Å, with its bonds whole. A small v is a vacancy.", "notes_with_values_in_HSE06_unless_they_name_another_method": ["In this host HSE06 traps a hole with no defect, about 0.24 eV from its band's edge. So a defect binds one only by as much as its level is deeper than that.", "Some of these results are doubtful; see the notes after them."], "band_gap_eV": {"HSE06": 4.21, "DD-r²SCAN": 5.54, "HISS": 5.39, "r²SCAN": 3.02}, "level_above_valence_band_eV": {"HSE06": 1.09, "DD-r²SCAN": 1.81, "HISS": 1.65, "r²SCAN": 0.22}, "distance_between_the_minima_u½Å": {"HSE06": 6.93, "DD-r²SCAN": 7.05, "HISS": 6.97, "r²SCAN": 6.83}, "longest_move_of_an_atom_Å": {"HSE06": 0.69, "DD-r²SCAN": 0.7, "HISS": 0.68, "r²SCAN": 0.66}, "part_of_each_relaxation_energy_from_ions_beyond_the_cell_eV": 0.3, "states": [{"charge": 2, "net_spin_μB": 2, "structure_in_HSE06": "One O lies 0.94 Å from a 4-fold site of Ga, with 1 O at 1.19 Å. One H lies between the sites, with 1 O at 0.97 Å. A 3-fold site of O is empty, 1.23 Å from the O and 2.75 Å from the H. Those two atoms are 2.41 Å apart. Of the host's other atoms, these have drawn together: Ga–O from 3.30 to 2.14 Å. Of the host's other atoms, these have drawn apart: Ga–O from 1.94 to 2.83 Å.", "relaxation_is_a_rough_one_from_an_extended_curve_in": "r²SCAN", "relaxation_energy_eV": {"HSE06": 1.45, "DD-r²SCAN": 1.61, "HISS": 1.7, "r²SCAN": 1.15}, "phonon_energy_meV": {"HSE06": 22, "DD-r²SCAN": 23, "HISS": 23, "r²SCAN": 19}, "Huang_Rhys_factor": {"HSE06": 56.0, "DD-r²SCAN": 62.0, "HISS": 65.0, "r²SCAN": 49.0}}, {"charge": 1, "net_spin_μB": 1, "structure_in_HSE06": "One H lies between the sites, with 1 O at 0.97 Å. A 4-fold site of Ga is empty, 1.10 Å from the H. Of the host's other atoms, these have drawn together: O–O from 2.95 to 1.30 Å. Of the host's other atoms, these have drawn apart: Ga–O from 1.94 to 2.96 Å and Ga–O from 1.94 to 2.87 Å.", "relaxation_energy_eV": {"HSE06": 2.63, "DD-r²SCAN": 2.73, "HISS": 2.85, "r²SCAN": 2.21}, "phonon_energy_meV": {"HSE06": 31, "DD-r²SCAN": 31, "HISS": 33, "r²SCAN": 28}, "Huang_Rhys_factor": {"HSE06": 79.0, "DD-r²SCAN": 81.0, "HISS": 82.0, "r²SCAN": 73.0}}], "electron_capture": {"reaction": "v_Ga–H_i(+2) + e⁻ → v_Ga–H_i(+1)", "centre": "attractive", "energy_released_eV": {"HSE06": 3.12, "DD-r²SCAN": 3.73, "HISS": 3.74, "r²SCAN": 2.81}, "barrier_rests_on_an_extended_curve_in": "HSE06, DD-r²SCAN and r²SCAN", "barrier_on_the_curves_eV": {"HSE06": 0.05, "r²SCAN": 0.07}, "Marcus's_barrier_eV": {"HSE06": 0.14, "DD-r²SCAN": 0.28, "HISS": 0.24, "r²SCAN": 0.19}, "emitted_light_eV": {"HSE06": 0.49, "DD-r²SCAN": 1.0, "HISS": 0.89, "r²SCAN": 0.59}, "its_width_at_0_K_eV": {"DD-r²SCAN": 0.51, "HISS": 0.52}, "absorbed_light_that_frees_the_carrier_eV": {"DD-r²SCAN": 5.34}, "doubts_on_the_cross_section": "In HSE06, DD-r²SCAN, HISS and r²SCAN the curves cross close to the minimum at which the coupling was taken, where a coupling that is linear in the move vanishes, so the cross-section may be off tenfold or more, mostly by being too small. An attractive centre often captures much faster through its hydrogen-like states.", "direct_multiphonon_cross_section_at_300_K_cm²": {"HSE06": 3.4e-16, "DD-r²SCAN": 1.2e-17, "HISS": 2.8e-17, "r²SCAN": 2.7e-16}, "its_range_among_the_hybrids_in_decades": 1.5, "in_HSE06": {"coupling_eV_per_u½Å": 0.015, "coupling_taken_at": "v_Ga–H_i(+2)", "Sommerfeld_factor_at_300_K": 15.0, "coefficient_at_300_K_cm³_per_s": 7.6e-09, "cross_section_cm²": {"150 K": 3.3e-16, "450 K": 3.3e-16}, "its_activation_energy_near_300_K_eV": 0.0}}, "hole_capture": {"reaction": "v_Ga–H_i(+1) + h⁺ → v_Ga–H_i(+2)", "centre": "repulsive", "energy_released_eV": {"HSE06": 1.09, "DD-r²SCAN": 1.81, "HISS": 1.65, "r²SCAN": 0.22}, "barrier_rests_on_an_extended_curve_in": "HSE06, DD-r²SCAN, HISS and r²SCAN", "barrier_on_the_curves_eV": {"HSE06": 0.08, "DD-r²SCAN": 0.0, "HISS": 0.03}, "Marcus's_barrier_eV": {"HSE06": 0.11, "DD-r²SCAN": 0.02, "HISS": 0.04, "r²SCAN": 0.32}, "emitted_light_eV": {"DD-r²SCAN": 0.2}, "absorbed_light_that_frees_the_carrier_eV": {"HSE06": 3.71, "DD-r²SCAN": 4.55, "HISS": 4.5, "r²SCAN": 2.43}, "doubts_on_the_cross_section": "A point charge overstates the repulsion of so heavy or weakly screened a carrier.", "direct_multiphonon_cross_section_at_300_K_cm²": {"HSE06": 1.4e-20, "DD-r²SCAN": 1.8e-19, "HISS": 5.1e-20, "r²SCAN": 3e-24}, "its_range_among_the_hybrids_in_decades": 1.1, "in_HSE06": {"coupling_eV_per_u½Å": 0.0075, "coupling_taken_at": "v_Ga–H_i(+2)", "Sommerfeld_factor_at_300_K": 1.4e-05, "coefficient_at_300_K_cm³_per_s": 8.5e-14, "cross_section_cm²": {"150 K": 1.9e-22, "450 K": 1.1e-19}, "its_activation_energy_near_300_K_eV": 0.14}}, "agreement_between_methods": {"the_level_lies": {"in the gap's lower half": "HSE06, DD-r²SCAN, HISS and r²SCAN"}, "the_lower_barrier_on_the_curves_is": {"neither, within 0.05 eV or both too high": "HSE06", "the hole's": "DD-r²SCAN and HISS", "the electron's": "r²SCAN"}, "the_electron's_capture_is": {"inverted": "HSE06, DD-r²SCAN, HISS and r²SCAN"}, "the_hole's_capture_is": {"not inverted": "HSE06, HISS and r²SCAN", "inverted": "DD-r²SCAN"}, "range_of_λ_among_the_hybrids_as_percent_of_its_mean": 11}, "atoms_in_HSE06": {"orbital_that_takes_the_carrier": "By Löwdin's projections at x = 0.5 and one k-point, which can make like atoms differ, it has 42% on O1 (mostly p) and 40% on O3 (mostly p), and 1% on the half of the atoms that is furthest from the defect.", "bonds_and_near_distances_that_change_most_Å_from_+2_to_+1": ["Ga4–O8 2.143 → 3.074", "Ga4–O1 2.784 → 1.998", "Ga5–O3 2.471 → 2.102", "Ga7–O8 2.107 → 1.945", "Ga6–O8 2.089 → 1.964", "O1–O3 1.188 → 1.297"], "columns": "atom | place at x = 0, in Å from the defect's middle | move to x = 1, in Å | moments at x = 0 and 1, in μB | Bader charges likewise", "nearest_atoms": ["H1 | 0.03 1.52 -0.69 | 0.07 -0.30 0.42 | 0.00 0.00 | 0.62 0.64", "O1 | 0.42 -0.44 0.65 | -0.19 -0.25 -0.07 | 1.00 0.43 | 0.03 -0.39", "O2 | -0.45 1.99 0.01 | 0.01 -0.03 0.02 | 0.00 0.00 | -1.28 -1.30", "O3 | 0.95 0.14 1.53 | -0.25 -0.24 0.10 | 0.87 0.49 | -0.09 -0.35", "O4 | 0.12 1.94 -2.64 | 0.01 0.01 -0.04 | 0.00 0.00 | -1.34 -1.34", "Ga1 | -2.57 -1.07 -0.33 | 0.00 0.01 0.01 | 0.00 0.01 | 2.01 2.01", "O5 | 1.96 0.46 -1.13 | -0.01 0.00 0.02 | 0.03 0.01 | -1.31 -1.32", "Ga2 | 0.60 3.47 0.39 | 0.01 -0.03 -0.02 | 0.00 0.00 | 2.00 2.00", "Ga3 | -2.38 1.96 -0.29 | 0.02 -0.01 0.01 | 0.00 0.00 | 2.06 2.06", "Ga4 | 1.23 -3.10 0.56 | -0.47 0.48 -0.11 | 0.01 0.01 | 1.97 1.97", "Ga5 | 0.61 -1.25 3.54 | 0.04 0.01 -0.15 | 0.02 0.01 | 2.04 2.04", "O6 | 2.44 0.43 -3.63 | -0.01 -0.01 0.02 | 0.00 0.00 | -1.34 -1.34", "O7 | 3.98 2.01 -1.70 | 0.00 -0.01 0.00 | 0.00 0.00 | -1.35 -1.35", "Ga6 | 3.86 -2.54 -0.40 | -0.04 -0.06 0.10 | 0.00 0.00 | 2.04 2.05", "O8 | 3.14 -4.01 0.89 | 0.27 -0.09 -0.01 | 0.00 0.00 | -1.34 -1.34", "Ga7 | 3.73 -5.64 -0.31 | 0.04 0.01 0.04 | 0.00 0.00 | 2.05 2.05"]}, "curves_in_HSE06": {"columns": "x | Q in u½Å | the cell's energy in eV above its own minimum, of v_Ga–H_i(+2) | of v_Ga–H_i(+1). Brackets mark a point that the curve leaves out, as one charge's electrons are changing their state there or before it, and a dash one that wasn't obtained.", "points": ["-0.63 | -4.34 | 2.691 | –", "-0.51 | -3.55 | 1.476 | –", "-0.38 | -2.63 | 0.650 | –", "-0.27 | -1.84 | 0.266 | (3.298)", "0.00 | 0.00 | 0.000 | 2.329", "0.17 | 1.15 | 0.060 | 1.793", "0.33 | 2.31 | 0.205 | 1.302", "0.50 | 3.46 | 0.406 | 0.843", "0.67 | 4.62 | 0.652 | 0.434", "0.83 | 5.77 | 0.914 | 0.126", "1.00 | 6.93 | (1.155) | 0.000", "1.18 | 8.19 | (1.507) | 0.209", "1.30 | 9.01 | (1.964) | 0.638", "1.42 | 9.87 | – | 1.447", "1.54 | 10.67 | – | 2.659"]}, "host_crystal": {"primitive_cell_Å": ["0.0000 3.0398 0.0000", "-1.3888 0.0000 5.6410", "6.1283 -1.5199 0.0022"], "supercell_matrix": [[-2, -2, -1], [-4, 1, 0], [1, -1, -2]], "nearest_image_Å": 12.6, "means_over_directions_in_r²SCAN": {"optical_permittivity": 3.78, "static_permittivity": 11.0, "mean_longitudinal_optical_phonon_meV": 80}, "masses_of_one_band_and_valley_in_HSE06": {"electron": {"density_of_states": 0.27, "harmonic_mean": 0.27}, "hole": {"density_of_states": 3.7, "harmonic_mean": 3.6}}}, "notes_on_the_results": {"notes_with_values_in_HSE06_unless_they_name_another_method": ["The search for starts, in HSE06 or r²SCAN, met a state a little under its own lowest v_Ga–H_i(+2), at this charge or another, in which the host had rearranged further or another defect had formed. That state wasn't taken as a start.", "When the search's v_Ga–H_i(+2), which is 0.13 eV above the lowest, was given an electron, it relaxed to a state 0.22 eV above the lowest v_Ga–H_i(+1).", "In HSE06, DD-r²SCAN and HISS the carrier changes its orbital on the defect between the minima. The curves keep to one orbital, so barriers beyond that change are less sure.", "In HSE06, DD-r²SCAN, HISS and r²SCAN an atom moves by over 0.6 Å, so one straight vibration describes the change only roughly."]}, "run_times": ["HSE06 relaxation and search for lower electronic states in our DFT code, 4 runs (170 atoms): 27 to 66 s each on one H100.", "HSE06 in our DFT code: both charges' relaxations, the points of both curves, and the searches for lower electronic states (170 atoms): 261 s on one H100.", "HSE06 relaxation of the perfect supercell, and band edges in the primitive cell, in our DFT code (170 atoms): 19 s on one H200.", "HSE06 electron–phonon couplings with the band edges in our DFT code (170 atoms): 205 s on one H100.", "DD-r²SCAN in our DFT code: both charges' relaxations, the points of both curves, and the searches for lower electronic states (170 atoms): 406 s on one H100.", "DD-r²SCAN relaxation of the perfect supercell, and band edges in the primitive cell, in our DFT code (170 atoms): 17 s on one H200.", "HISS in our DFT code: both charges' relaxations, the points of both curves, and the searches for lower electronic states (170 atoms): 376 s on one H100.", "HISS relaxation of the perfect supercell, and band edges in the primitive cell, in our DFT code (170 atoms): 51 s on one H200.", "r²SCAN in our DFT code: both charges' relaxations, the points of both curves, and the searches for lower electronic states (170 atoms): 1,566 s on 32 vCPUs (AMD EPYC 9755).", "r²SCAN relaxation of the perfect supercell, and band edges in the primitive cell, in our DFT code (170 atoms): 20 s on 32 vCPUs (AMD EPYC)."]}